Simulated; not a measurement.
{"property": "binding energies and charge levels of a defect pair", "host": "wurtzite GaN", "formula": "GaN", "space_group": "P6_3mc", "defect": "F on a site of N next to Ge on a site of Ga", "symbol": "F_N–Ge_Ga", "method": "The defects' values and the gaps are calculated by DFT, and not measured. The main ones are the hybrid HSE06's, with r²SCAN's beside them where those were obtained. The program is the DFT code, a plane-wave PAW code, at 420 eV, with one mean-value k-point in each supercell. In every functional the cell is held at r²SCAN's lattice, and the host's sites and the distances between them are r²SCAN's. At each charge r²SCAN relaxed many starts in the small cell (sites, bonds made or broken, spins and random moves), and the best of those in the main cell. HSE06 then relaxed the best few at the charges that might be stable, with further starts where a carrier might settle on one atom. Charged cells have Kumagai and Oba's correction (Phys. Rev. B 89, 195205), by our own code, with the static permittivity. Band edges are the perfect crystal's in the same functional, a hybrid's from a coarse mesh plus r²SCAN's change to a fine one, and they aren't shifted to the measured gap. As a check of the size, r²SCAN's lowest structures were relaxed again in the large cell. There is no spin–orbit coupling, dispersion term or vibrational energy. Each run's spin is collinear and fixed. Open shells with no net spin were tried only on dangling bonds in a covalent crystal, or where some moments had turned over by themselves. Holes on separate anions were mostly tried only with parallel spins, so their net spin is undecided.", "known_error": "Against 60 measured levels of pairs, most of them in Si and none a deep one in an oxide, this method's HSE06 missed by 0.09 eV on average and by at most 0.42, so close levels or spins may be in the wrong order, and 14 of the 60 came out metastable or at or beyond a band's edge. Against 18 measured binding energies HSE06 missed by 0.21 eV on average and by at most 0.74, nearly always binding too strongly. Other functionals' values weren't checked against measurements. Levels in wide-gap oxides and nitrides are probably less sure, since they move with the share of exact exchange. The large cell moved about 95% of r²SCAN's levels and bindings by 0.09 eV or less, though it tends to move a layered host's further. Searching 61 defects again, with three times the random moves, found a lower state in HSE06 for 5 of them, by 0.2 to 0.5 eV, and at 7 of 183 stable charges.", "definitions": "The two parts are nearest neighbours of their kinds of site, and an interstitial lies beside its partner or on an atom beside it. A binding energy is the separate parts' energy less the pair's, so it's positive where they attract. At a fixed charge the parts share it in the cheapest way that their counted states allow, which may leave a hole (h⁺) or an electron (e⁻) to the crystal. At a given Fermi level each has its own stable charge, and electrons come and go at that level. A neutral defect is the lowest of its neutral state and its charged ones with their carriers given to the crystal, at the band's edge or self-trapped. Each charge has the lowest sites, shape and spin that were found for it, so a level may join states on unlike sites. Levels are thermodynamic. Stable charges, structures and unlabelled values are HSE06's. A level at or just beyond an edge is of a localised state, and may lie inside the real gap, above all where HSE06's is too narrow. Another functional's values are for the same charges, from its own valence band, and may lie outside its own gap. They're left out where no such state was obtained in it, or its lowest isn't counted. A state isn't counted if a carrier has over 30% of its weight spread on the far half of the atoms, so shallow, hydrogen-like levels are missing, and such a donor or acceptor shows as charged across the gap. Nor is one in which the host breaks down at an extreme charge, by joining its anions with more holes than the parts bring or by further atoms leaving their sites, though most that have a milder charge's shape do count, as do most pairs with v_O at +2. Such states weren't searched in full. A state's energy is its cell's less the perfect cell's, with its electrons exchanged at the valence band's top and no reservoir for its atoms. Its nearest atoms are in Å from its middle. An atom's moment is the spin in its share of the cell, which can be a neighbour's dangling bond's. A small v is a vacancy.", "notes_with_values_in_HSE06_unless_they_name_another_method": [], "band_gap_eV": {"HSE06": 3.2, "r2SCAN": 2.35}, "binding_energies": {"at_fixed_charge": [{"reaction": "F_N(+2) + Ge_Ga(+1) → F_N–Ge_Ga(+3)", "binding_eV": {"HSE06": -1.49, "r2SCAN": -1.48, "r2SCAN_in_the_large_cell": -1.48}}, {"reaction": "F_N(0) + Ge_Ga(+1) → F_N–Ge_Ga(+1)", "binding_eV": {"HSE06": 0.96, "r2SCAN": 0.98, "r2SCAN_in_the_large_cell": 0.98}}], "by_fermi_level_in_HSE06": [{"fermi_level": "the valence band's top", "reaction": "F_N(+2) + Ge_Ga(+1) → F_N–Ge_Ga(+3)", "binding_eV": {"HSE06": -1.49}}, {"fermi_level": "mid-gap", "reaction": "F_N(+2) + Ge_Ga(+1) + 2 e⁻ → F_N–Ge_Ga(+1)", "binding_eV": {"HSE06": -1.21}}, {"fermi_level": "the conduction band's bottom", "reaction": "F_N(0) + Ge_Ga(+1) → F_N–Ge_Ga(+1)", "binding_eV": {"HSE06": 0.96}}], "between_neutral_defects_in_HSE06": {"binding_eV": {"HSE06": 0.96}, "with_their_carriers_in_the_crystal": ["F_N–Ge_Ga(+1)", "Ge_Ga(+1)"]}, "further_apart_in_r2SCAN": {"charge": 3, "about": "Some pairings beyond nearest neighbours, on the nearest pair's kinds of site, each relaxed once at its spin, with no search. A negative energy means that it's bound more strongly.", "pairings": [{"sites_apart_Å": 3.23, "energy_above_the_nearest_pair_eV": {"r2SCAN": -0.65}}, {"sites_apart_Å": 3.73, "energy_above_the_nearest_pair_eV": {"r2SCAN": -0.77}}, {"sites_apart_Å": 3.74, "energy_above_the_nearest_pair_eV": {"r2SCAN": -0.77}}, {"sites_apart_Å": 3.74, "energy_above_the_nearest_pair_eV": {"r2SCAN": -0.76}}, {"sites_apart_Å": 4.54, "energy_above_the_nearest_pair_eV": {"r2SCAN": -0.87}}, {"sites_apart_Å": 4.54, "energy_above_the_nearest_pair_eV": {"r2SCAN": -0.85}}]}}, "stable_charges_in_HSE06": [3, 1], "charge_transition_levels": [{"transition": "(+3/+1)", "above_valence_band_eV": {"HSE06": 1.46, "r2SCAN": 0.86, "r2SCAN_in_the_large_cell": 0.86}, "below_conduction_band_in_HSE06_eV": 1.74}], "levels_of_metastable_charges_between": [{"transition": "(+3/+2)", "above_valence_band_eV": {"HSE06": 1.51, "r2SCAN": 0.86}, "below_conduction_band_in_HSE06_eV": 1.68}, {"transition": "(+2/+1)", "above_valence_band_eV": {"HSE06": 1.4, "r2SCAN": 0.87}, "below_conduction_band_in_HSE06_eV": 1.8}], "parts_alone": {"F_N": {"stable_charges_in_HSE06": [2, 0], "charge_transition_levels": [{"transition": "(+2/0)", "above_valence_band_eV": {"HSE06": 2.68, "r2SCAN": 2.09, "r2SCAN_in_the_large_cell": 2.09}, "below_conduction_band_in_HSE06_eV": 0.51}], "levels_of_metastable_charges_between": [{"transition": "(+2/+1)", "above_valence_band_eV": {"HSE06": 2.89, "r2SCAN": 2.27, "r2SCAN_in_the_large_cell": 2.28}, "below_conduction_band_in_HSE06_eV": 0.31}, {"transition": "(+1/0)", "above_valence_band_eV": {"HSE06": 2.48, "r2SCAN": 1.91, "r2SCAN_in_the_large_cell": 1.91}, "below_conduction_band_in_HSE06_eV": 0.72}]}, "Ge_Ga": {"stable_charges_in_HSE06": [1], "charge_transition_levels": []}}, "states": [{"method": "HSE06", "charge": 3, "stable_for_fermi_levels_eV": [0.0, 1.46], "net_spin_μB": 0, "structure": "One F lies on a 4-fold site of N, with 1 Ge at 1.98 Å, 3 Ga at 2.33 to 2.44 Å and 3 N at 2.95 to 2.97 Å. One Ge lies on a 4-fold site of Ga, with 3 N at 1.82 to 1.83 Å and 1 F at 1.98 Å. Those two atoms are 1.98 Å apart.", "energy_eV": {"HSE06": -938.275}, "of_which_Kumagai_Oba_correction_eV": 1.487, "nearest_atoms": ["F 0.00 -0.94 -0.31", "Ge 0.00 0.94 0.31", "N 1.54 1.60 -0.39", "N -1.54 1.60 -0.39", "N 0.00 0.72 2.13", "Ga 1.85 -2.20 0.33", "Ga -1.85 -2.20 0.33", "Ga 0.00 -1.14 -2.75"]}, {"method": "HSE06", "charge": 2, "stable_for_fermi_levels_eV": null, "net_spin_μB": 1, "structure": "One Ge lies on a 4-fold site of Ga, with 3 N at 1.88 to 1.89 Å. One F lies 0.57 Å from a 4-fold site of N, with 3 Ga at 2.06 to 2.10 Å and 1 Ge at 2.65 Å. Those two atoms are 2.65 Å apart. Its largest moments, in μB, are 0.44 on Ge, 0.11 on F, 0.10 on N, 0.10 on N and 0.10 on N.", "energy_eV": {"HSE06": -936.761}, "of_which_Kumagai_Oba_correction_eV": 0.682}, {"method": "HSE06", "charge": 1, "stable_for_fermi_levels_eV": [1.46, 3.2], "net_spin_μB": 0, "structure": "One Ge lies on a 4-fold site of Ga, with 3 N at 1.97 Å. One F lies 0.92 Å from a 4-fold site of N, with 3 Ga at 2.02 to 2.04 Å and 2 N at 2.60 Å. Those two atoms are 2.76 Å apart.", "energy_eV": {"HSE06": -935.361}, "of_which_Kumagai_Oba_correction_eV": 0.179, "nearest_atoms": ["Ge -1.11 0.65 0.51", "F 1.11 -0.65 -0.51", "N -1.25 2.51 -0.10", "N -1.26 0.73 2.47", "N -2.80 -0.17 -0.10", "Ga 0.42 -0.24 -2.36", "Ga 0.41 -2.25 0.55", "Ga 2.15 0.76 0.55", "N 2.02 -3.05 -0.13", "N 3.65 -0.22 -0.13"], "next_state_found": {"method": "HSE06", "higher_by_eV": {"HSE06": 0.27}, "net_spin_μB": 0, "structure": "One F lies 0.81 Å from a 4-fold site of N, with 4 Ga at 2.04 to 2.43 Å and 3 N at 2.63 Å. One Ge lies on a 4-fold site of Ga, with 3 N at 1.97 Å. Those two atoms are 2.68 Å apart."}}], "search": {"charges_tried": [-1, 0, 1, 2, 3, 4, 5], "r2SCAN_relaxations_in_the_small_cell": 300, "r2SCAN_relaxations_in_the_main_cell": 26, "HSE06_relaxations": 8}, "host_crystal": {"lattice": "relaxed in r²SCAN", "primitive_cell_Å": ["3.1830 0.0000 0.0000", "-1.5915 2.7566 0.0000", "0.0000 0.0000 5.1833"], "atoms_Å": ["Ga 0.0000 1.8377 0.0001", "Ga 1.5915 0.9189 2.5917", "N 0.0000 1.8377 1.9530", "N 1.5915 0.9189 4.5447"], "static_permittivity_in_r2SCAN_xx_yy_zz": [9.6, 9.6, 10.6], "supercells": {"small": {"atoms": 72, "nearest_image_Å": 9.9}, "main": {"atoms": 156, "nearest_image_Å": 12.6, "matrix": [[3, -1, 1], [-2, -3, 2], [1, -2, -2]], "k_point": [0.23, 0.27, 0.25]}, "large": {"atoms": 312, "nearest_image_Å": 16.4}}}, "run_times": ["search of many r²SCAN relaxations, four at a time, in the small cell, 11 runs (72 atoms): 335 to 1,417 s each on 16 vCPUs (AMD EPYC).", "r²SCAN relaxation, in the main cell, 33 runs: 49 to 401 s each on 8 vCPUs (AMD EPYC, Intel Xeon).", "HSE06 band edges, in the primitive cell (4 atoms): 11 s on 32 vCPUs (AMD EPYC).", "r²SCAN band edges, in the primitive cell, 2 runs (4 atoms): 6 to 9 s each on 32 vCPUs (AMD EPYC).", "HSE06 relaxation, in the main cell, 9 runs: 6 to 12 s each on one H100.", "r²SCAN relaxation, in the large cell: 58 s on 32 vCPUs (AMD EPYC).", "r²SCAN relaxation, in the large cell, 2 runs: 6 to 7 s each on one H100."]}